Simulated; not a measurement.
{"material": "amorphous SiO₂/largely crystalline HfO₂ with an oxide layer of 50% Ga and 50% Ta", "family": "dipole layers between amorphous silica and largely crystalline hafnia", "design": {"dopant": "Ta", "codopant": "Ga", "share": 50}, "added_cations_1e14_per_cm2": {"Ga": 3.63, "Ta": 3.63}, "method": "Learned potentials made this structure. NEP89 quenched the two films, and PET-MAD relaxed them, and then, with every mass set to 25 u, melted the middle of the stack at 5000 K, held it at 3200 K for 4.5 ps, cooled it to 1400 K in 9 ps and then to 100 K, and relaxed it. r²SCAN in our DFT code at 500 eV (PAW, Γ point, dipole correction) then relaxed it for up to 12 steps, towards 0.12 eV/Å. Atoms tagged 0 stayed where the potentials put them, and those tagged 2 moved as one body. The undoped stacks' and crystalline oxides' values were calculated beforehand in our DFT code, with the same PAW files. A threshold shift is the vacuum step of a blank, which is the same stack with a layer of HfO₂, less this stack's.", "check_against_measurements": {"summary": "This method missed its check against measured shifts twice. At first, against the stack with no layer, only three of La, Al, Y, Mg and Sc had the right sign, where four were asked. The blank was brought in after that, and Ti, Ta, Sr and three lanthanides were tried, the last with Y standing in for them in the melt. Differences between layers were then 0.32 V off (root mean square), where 0.25 was allowed and predicting no change gives 0.44. Against the blank, ten of the 11 shifts were too negative, and two of the three measured as positive weren't reproduced. The most negative shift was about twice the largest reported for it, and for the four new elements with negative measured shifts, differences were no better than predicting none. So the check supports a large change's direction, and not its size. Most measured doses are unknown, and two values are inferred from abstracts. The other elements, and the gap, thickness and energy, are unchecked.", "properties": {"threshold shift": {"bar": "missed, with differences between layers 0.32 V off, where 0.25 was allowed and predicting no change gives 0.44, and two of three measured positive shifts not reproduced", "least_change_taken_as_resolved": "0.75 V"}}}, "limits": "There is no silicon channel, gate metal or fixed charge, and the layer was put at the interface by hand. The potentials have no explicit long-range electrostatics. PET-MAD's energies favour large dipoles more than r²SCAN's do, so it probably exaggerates differences between layers. The slab's free faces can set its gap. The melt's height is fixed by an assumed volume for each oxide, which the added thickness mostly repeats.", "zero_of_the_shifts": "The blank only adds HfO₂ to HfO₂, which should shift nothing, yet its vacuum step lies 0.26 ± 0.05 V from that of the stack with no layer, for an unknown cause. So the zero of these shifts is unsure by about that much, and those from the blank were mostly more negative than the measured ones.", "cells": 127, "threshold_shift_V": {"mean": 0.022, "standard_error": 0.058}, "added_thickness_angstrom": {"mean": 2.695, "standard_error": 0.021}, "slab_gap_r2SCAN_plus_HSE06_opening_eV": {"mean": 4.898, "standard_error": 0.048}, "energy_per_cation_from_crystalline_oxide_eV": {"mean": 0.229, "standard_error": 0.032}, "single_cells_shifts_V": [0.24, 0.46, -0.03, 0.27, -0.18, 1.21, 0.76, 0.48, -1.23, 0.23, 0.82, 0.01, 1.4, -0.62, 0.17, 0.25, -0.39, -0.5, 0.41, -1.02, 0.25, 0.22, 0.6, 0.19, 0.65, 1.36, 0.41, -0.46, -0.49, 0.65, 0.44, -1.14, -0.8, -0.94, 0.76, -1.05, -0.17, 0.36, 0.34, 0.6, 0.41, 1.01, 0.14, -0.06, -1.55, 0.59, 1.55, 0.16, 0.48, 0.4, -0.46, -1.12, 0.83, 1.08, -0.62, 0.25, 0.91, 0.31, 0.38, 0.17, -1.15, 0.54, -0.03, -0.13, -0.46, 0.08, 0.23, -0.31, -0.74, -0.09, -0.09, 0.43, 1.2, -0.35, -0.52, -1.64, 0.29, -1.45, -1.3, -0.47, -0.42, 0.72, -0.28, -0.32, 0.23, 0.2, 0.46, -0.75, -0.63, -0.27, 1.05, 0.69, 0.44, -0.13, -0.04, 0.03, 0.16, 0.17, -0.2, -0.29, -0.52, 0.31, 0.56, 0.73, -0.2, -0.23, -0.6, 0.22, 0.56, -0.12, -0.48, -0.95, -0.22, 0.05, -0.49, 0.29, 0.08, -0.0, 0.76, 0.07, 0.31, 0.42, -1.07, -0.19, -0.98, -0.96, 1.2], "report": "Means over 127 cells, each ± its standard error. Of its oxygens, 34% also bind Si and 50% Hf. Its depths have a standard deviation of 2.0 Å.\nTa: effective coordination number 4.9, with Ta–O bonds of 1.93 Å. Of its oxygens, 23% also bind Si and 58% Hf. Its depths have a standard deviation of 1.7 Å.\nAgainst the stack with no layer, Si–O–Si bridges change by −1.4 ± 0.2 a cell, and oxygens on just one Si by +3.0 ± 0.4. Against the blank, whose HfO₂ itself opens about two bridges, they change by +0.6 ± 0.2 and −1.1 ± 0.4.\nThickness added to the stack with no layer: +2.69 ± 0.02 Å. The melt was held 2.61 Å taller, by an assumed 36.0 Å³ for each added cation with its oxygen, so this thickness mostly repeats an input.\nGap of the whole slab: 4.90 ± 0.05 eV, against 5.09 in the blank. It is r²SCAN's mean of 3.78 eV, plus the 1.12 eV that HSE06 adds in 4 of the cells.\nIn r²SCAN the highest filled state lies 95% on O, with 31% in the two unmelted outer layers. In r²SCAN the lowest empty state lies 42% on Ta, 38% on O, 16% on Hf, with 11% in the two unmelted outer layers. A state's shares are as our DFT code divides it among the atoms, and another division would give other shares.\nEnergy to take in a cation from Ga₂O₃ (space group 12, relaxed in r²SCAN in VASP) and Ta₂O₅ (space group 15, relaxed in r²SCAN in VASP): +0.23 ± 0.03 eV. It includes what the fast quench leaves in the glass.\nr²SCAN's root mean square force on the melted atoms was 0.16 eV/Å before it relaxed them. The largest force left in a cell has a median of 0.09 eV/Å, and is at most 1.30.", "run_times": ["melt and quench of 2 cells with the learned potential PET-MAD, 64 runs (168 atoms): 1,980 to 5,431 s each on 4 vCPUs (AMD EPYC, Intel Xeon).", "r²SCAN relaxation in our DFT code, 128 runs (168 atoms): 87 to 1,129 s each on 16 vCPUs (AMD EPYC, Intel Xeon).", "HSE06 single point in our DFT code, 4 runs (168 atoms): 411 to 964 s each on 16 vCPUs (AMD EPYC, Intel Xeon)."]}